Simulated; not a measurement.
{"formula": "Ag3(PF6)Cl2", "space_group": "C2/m", "property": "band gap under pressure", "method": {"name": "r²SCAN, from cells of slightly less and more volume with the shape and atoms relaxed, at 0 K", "program": "dft", "known_error": "In our tests of r²SCAN on nine mostly stiff crystals without moments, the gap's dE/d ln V was on average 1.0 eV from the measured one and its dE/dP 7 meV per GPa, though a soft crystal's error per GPa can be many times that."}, "notes": ["The remaining notes are on the crystal's structure and ground state.", "r²SCAN puts Cu's and Ag's filled d levels too high, so such a compound's gap is typically 1 to 2 eV too narrow, and can close."], "values": {"gap_slope_with_pressure_meV_per_GPa": -115, "gap_slope_with_log_volume_eV": 2.14, "least_direct_gap_slope_with_log_volume_eV": 3.44, "hydrostatic_bulk_modulus_GPa": 18.7}, "structure": {"cell": {"a": 13.391, "b": 6.497, "c": 4.567, "beta": 94.15}, "sites": [["Ag", "2a", 0, 0, 0], ["Ag", "4f", 0.25, 0.25, 0.5], ["P", "2d", 0, 0.5, 0.5], ["Cl", "4i", 0.1854, 0, 0.1247], ["F", "4i", 0.4144, 0, 0.7302], ["F", "8j", 0.0608, 0.323, 0.6894]], "relaxed_in": "r²SCAN", "starting_structure": "a calculated one from the Alexandria database"}, "ground_state": {"method": "r²SCAN", "program": "dft", "energy_above_hull_meV_per_atom": 0, "band_gap_eV": 2.55, "magnetic_order": "none"}, "notes_on_the_results": {"notes": ["With 2% less and more volume (steps of 0.02 in ln V), and the shape and atoms relaxed, the pressure changes by +0.41 and −0.33 GPa, which is a bulk modulus of 18.7 GPa. Each 1% of volume changes a by 0.30%, b by −0.01% and c by 0.77%, and the angles too.", "The r²SCAN gap changes by −43 meV when squeezed and by +42 meV when stretched, so dE/d ln V is 2.14 eV and dE/dP is −114.6 meV per GPa.", "The least direct gap changes by −71 meV when squeezed and by +66 meV when stretched, so its dE/d ln V is 3.44 eV and its dE/dP is −184.3 meV per GPa."]}, "run_times": {"this_property": ["r²SCAN relaxation in a fixed cell, 9 runs (12 atoms, 192 k-points): from 6 s (3 steps) to 59 s (4 steps) on 16 vCPUs, summing to 2.8 min.", "r²SCAN single point with band energies, 3 runs (12 atoms, 48 k-points, bands at 64 k-points): 14 to 17 s each on 4 vCPUs (Intel Xeon), summing to 47 s.", "Together these used 48 vCPU-minutes."]}}